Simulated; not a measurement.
{"formula": "Bi25FeO39", "space_group": "R3", "property": "Bader charges", "method": {"name": "r²SCAN+U (U = 2.5 eV on Fe), with Bader's analysis of the density", "program": "our DFT code", "known_error": "In our tests on over 100 crystals, our DFT code's and VASP's mean charges of an element differed by 0.01 e in the median, and by about 0.3 e at most, in perchlorates, where our DFT code's match a calculation with all the electrons."}, "notes": ["Sites are numbered by element in the order of the structure's list, and are given only where an element's atoms differ by 0.05 e or more.", "A Bader charge is not an oxidation state: in a salt it's usually smaller, and in an alloy it also counts how the atoms share the space.", "Our own script averages the atoms' charges, and gives any maximum of the density on a bond between two like atoms of a non-metal or metalloid to those atoms.", "The values leave out spin–orbit coupling.", "The remaining notes are on the crystal's structure and ground state.", "In our tests on oxides, the gap in r²SCAN with a U missed measured ones by 0.5 eV on average, and was about as often too wide as too narrow.", "With spin–orbit coupling a gap in r²SCAN+U is usually too narrow, so it needn't be nearer the real one than the gap without.", "r²SCAN+U can choose the wrong magnetic order, or give one to a crystal that really has none."], "caution": "The crystal's structure or ground state is in some doubt; see the notes after the results.", "structure": {"cell": {"a": 14.561, "c": 17.54}, "sites": [["Bi", "3a", 0, 0, 0], ["Bi", "9b", 0.0084, 0.8551, 0.1896], ["Bi", "9b", 0.0155, 0.8599, 0.6834], ["Bi", "9b", 0.038, 0.7694, 0.4642], ["Bi", "9b", 0.0394, 0.768, 0.9648], ["Bi", "9b", 0.1174, 0.3996, 0.7286], ["Bi", "9b", 0.1194, 0.3915, 0.2329], ["Bi", "9b", 0.1655, 0.4795, 0.5186], ["Bi", "9b", 0.1743, 0.0192, 0.3621], ["Fe", "3a", 0, 0, 0.5227], ["O", "3a", 0, 0, 0.215], ["O", "3a", 0, 0, 0.4151], ["O", "3a", 0, 0, 0.7155], ["O", "9b", 0.007, 0.3867, 0.1555], ["O", "9b", 0.0384, 0.6926, 0.7293], ["O", "9b", 0.0409, 0.6936, 0.2299], ["O", "9b", 0.0482, 0.2172, 0.7246], ["O", "9b", 0.0494, 0.3319, 0.9863], ["O", "9b", 0.0491, 0.2131, 0.2226], ["O", "9b", 0.0657, 0.1417, 0.06], ["O", "9b", 0.0576, 0.1389, 0.5645], ["O", "9b", 0.174, 0.7078, 0.9776], ["O", "9b", 0.1744, 0.7141, 0.4743], ["O", "9b", 0.2049, 0.4099, 0.1251], ["O", "9b", 0.2095, 0.7895, 0.6258]], "relaxed_in": "r²SCAN+U (U = 2.5 eV on Fe)", "starting_structure": "a calculated one from the Materials Project"}, "values": {"mean_charges_e": {"Bi": 1.87, "Fe": 1.77, "O": -1.24}, "charges_of_unlike_sites_e": {"Bi1": 1.66, "Bi2": 1.88, "Bi3": 1.88, "Bi4": 1.88, "Bi5": 1.88, "Bi6": 1.88, "Bi7": 1.91, "Bi8": 1.81, "Bi9": 1.89, "O1": -1.24, "O2": -1.29, "O3": -1.24, "O4": -1.21, "O5": -1.22, "O6": -1.23, "O7": -1.24, "O8": -1.23, "O9": -1.23, "O10": -1.25, "O11": -1.29, "O12": -1.24, "O13": -1.23, "O14": -1.25, "O15": -1.26}, "mean_basin_volumes_Å3": {"Bi": 20.2, "Fe": 9.5, "O": 14.3}}, "ground_state": {"method": "r²SCAN+U", "program": "our DFT code", "energy_above_hull_meV_per_atom": 7, "magnetic_order": "ferromagnetic", "kind_of_order_is_decided_in_this_method": false}, "notes_on_the_results": {"notes": ["The remaining notes are on the crystal's structure and ground state.", "The magnetic order is undecided, since the lowest states are too close to rank with confidence. The spins lie 10.2 Å or more apart and hardly couple, so they would be paramagnetic at all but the lowest temperatures.", "The ground state's band edges weren't searched for again with spin–orbit coupling, so its gap with that may be too wide."]}, "run_times": {"this_property": ["Our DFT code, r²SCAN+U single point with Bader charges (65 atoms, 54 k-points, spin-polarised): 5.3 min on 16 vCPUs (AMD EPYC)."]}}